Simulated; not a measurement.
{"formula": "Ca3Fe2Ge3O12", "space_group": "Ia-3d", "property": "orbital make-up of the electronic states", "method": {"name": "r²SCAN+U (U = 2.5 eV on Fe), with Löwdin's projections of the states", "program": "our DFT code", "known_error": "In our tests on eleven compounds of Cr to Ni, VASP's U, which acts on other orbitals than our DFT code's, gave the d states 1 to 9 points more of the valence edge, in one made the lowest empty state another band's, and moved the d states' centre up by up to 0.4 eV and the anion's p down by up to 0.6 in the five where those were compared, while another choice of orbitals often changes a share by 10 to 60% of itself."}, "notes": ["Our DFT code projects the states on free atoms' orbitals, made orthogonal by Löwdin's method, and our own script averages over energy, so counts and shares are approximate.", "A shell's centre is the mean energy of the middle 80% of its filled states, over all its element's atoms, and its marks are the means around their 10% and 90% points. Its count includes its share of the bonds, so a formally empty shell has one too.", "What a shell has below the lowest energy that is counted, as in the 2s bands of N, O and F, is left out, so its count can be short.", "Energies are from the valence-band top, and states are counted down to −12 eV, or −17 for Ge 4s. A shell may have gaps between its marks, so its centre is a mean and needn't be a level. Weight in a distant band can pull a mark far out, and the centre too.", "The U lowers the filled states of the shell that it acts on and raises the empty ones, so these figures depend on its size.", "The shares of the highest filled and the lowest empty state are means over any states that are degenerate with them. Those within 0.3 eV can differ, since a flatter band nearby can outweigh that state.", "The rest of the states lies in shells that aren't named, such as most elements' outer s, or in no orbital, as between the atoms. Most metals' empty p shells aren't projected on, so their neighbours' counts and shares take in part of that weight.", "The empty d shell of Ca is projected on for the shares, and not for the counts.", "The d shell of Ca is wide enough to take in part of the neighbours' states, so its weight in the filled states can be too high.", "The remaining notes are on the crystal's structure and ground state.", "In our tests on oxides, the gap in r²SCAN with a U missed measured ones by 0.5 eV on average, and was about as often too wide as too narrow.", "r²SCAN+U can choose the wrong magnetic order, or give one to a crystal that really has none."], "structure": {"cell": {"a": 12.339}, "sites": [["Ca", "24c", 0.125, 0, 0.25], ["Fe", "16a", 0, 0, 0], ["Ge", "24d", 0.375, 0, 0.25], ["O", "96h", 0.0341, 0.9485, 0.8477]], "relaxed_in": "r²SCAN+U (U = 2.5 eV on Fe)", "starting_structure": "a measured one from the Crystallography Open Database"}, "values": {"filled_shells": {"Fe 3d": {"electrons_per_atom": 5.6, "centre_eV": -5.47, "lower_mark_eV": -7.0, "upper_mark_eV": -1.7}, "Ge 4s": {"electrons_per_atom": 0.5, "centre_eV": -7.05, "lower_mark_eV": -7.7, "upper_mark_eV": -5.0}, "Ge 4p": {"electrons_per_atom": 1.0, "centre_eV": -3.96, "lower_mark_eV": -5.5, "upper_mark_eV": -2.2}, "O 2p": {"electrons_per_atom": 5.2, "centre_eV": -2.3, "lower_mark_eV": -5.4, "upper_mark_eV": -0.7}}, "shares_within_0.3_eV_of_the_valence_band_top_percent": {"O 2p": 81, "Fe 3d": 13, "Ca 3d": 1, "Ge 4p": 1, "the rest": 3}, "shares_within_0.3_eV_of_the_conduction_band_bottom_percent": {"Fe 3d": 90, "O 2p": 6, "Ge 4s": 1, "Ge 4p": 1, "the rest": 1}, "shares_of_the_highest_filled_state_percent": {"O 2p": 83, "Fe 3d": 13, "Ca 3d": 1, "Ge 4p": 1, "the rest": 3}, "shares_of_the_lowest_empty_state_percent": {"Fe 3d": 84, "Ge 4s": 5, "O 2p": 4, "Ca 3d": 1, "Ge 4p": 1, "the rest": 5}}, "ground_state": {"method": "r²SCAN+U", "program": "our DFT code", "energy_above_hull_meV_per_atom": 0, "magnetic_order": "antiferromagnetic"}, "run_times": {"this_property": ["Our DFT code, r²SCAN+U single point with density of states, 2 runs (160 atoms, 3×3×3 k-mesh, 5×5×5 k-mesh for the density of states, spin-polarised): 15 to 16 min each on 32 vCPUs (AMD EPYC).", "Of these, the runs added for the analysis of the shells (methods run: r²SCAN+U) used 7.8 vCPU-hours.", "Of these, the runs added for the analysis of the band edges (methods run: r²SCAN+U) used 8.4 vCPU-hours.", "A calculation may also rest on runs that weren't added for it."]}}